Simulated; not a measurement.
{"formula": "K2PrErS4", "space_group": "P2/m", "property": "effective masses", "method": {"name": "r²SCAN+rVV10 without spin–orbit coupling or phonons, as the bare bands' conductivity masses, averaged over each edge's carriers at 300 K", "program": "Our DFT code and BoltzTraP2 26.3.1", "known_error": "We have no test with 4f electrons in the core, and in our tests against HSE06 with spin–orbit coupling, r²SCAN's mean masses were 8% off for the electrons of 12 semiconductors and 13% off for the holes of nine, which were mostly too light."}, "notes": ["A carrier's mass is the harmonic mean over directions.", "The distance to the next band is the least at one k-point, among the states within 0.1 eV of the edge.", "Real 4f levels, which are left out, can lie within the gap, and then take the place of a band edge.", "Coordinates of k are in the reciprocal axes of the conventional cell.", "The remaining notes are on the crystal's structure and ground state.", "Pr and Er are calculated as trivalent, with their 4f electrons held in the core, so those moments and levels are left out. Their PAW files are pslibrary's, regenerated with an added f projector that was set by agreement with VASP.", "The gap in r²SCAN+rVV10 is usually too narrow, but the 4f levels that are left out, above all Pr's and Tb's, can really lie inside a wide gap, and make the real one narrower still."], "values": {"electron_mass_mₑ": 0.58, "electron_masses_by_direction_mₑ": {"along b": 0.47, "at 7° from the normal to the bc plane": 0.56, "at 7° from c": 0.81}, "electron_density_of_states_mass_mₑ": 1.0, "effective_density_of_conduction_states_at_300_K_per_cm3": 2.6e+19, "conduction_bottom_at": "zone-boundary point k = (0.5, 0.5, −0.5)", "distance_to_the_next_conduction_band_eV": 0.05, "hole_mass_mₑ": 0.89, "hole_masses_by_direction_mₑ": {"along a": 0.65, "along b": 0.66, "normal to the ab plane": 3.3}, "hole_density_of_states_mass_mₑ": 1.6, "effective_density_of_valence_states_at_300_K_per_cm3": 4.9e+19, "valence_top_at": "Γ", "distance_to_the_next_valence_band_eV": 0.0}, "structure": {"cell": {"a": 7.097, "b": 4.092, "c": 7.654, "beta": 107.97}, "sites": [["K", "1a", 0, 0, 0], ["K", "1e", 0.5, 0.5, 0], ["Pr", "1f", 0, 0.5, 0.5], ["Er", "1g", 0.5, 0, 0.5], ["S", "2m", 0.2489, 0, 0.7098], ["S", "2n", 0.2765, 0.5, 0.2956]], "relaxed_in": "r²SCAN+rVV10", "starting_structure": "a calculated one from the Alexandria database"}, "ground_state": {"method": "r²SCAN+rVV10", "program": "our DFT code", "energy_above_hull_meV_per_atom": 12, "magnetic_order_without_4f_moments": "none"}, "notes_on_the_results": {"notes": ["The conduction band comes within 0.02 eV of its bottom at Γ too."]}, "run_times": {"this_property": ["Our DFT code, r²SCAN+rVV10 single point with band energies (8 atoms, 48 k-points, bands at 75 k-points): 14 s on 4 vCPUs (Intel Xeon).", "Our DFT code, r²SCAN+rVV10 single point with band energies, 4 runs (8 atoms, 48 k-points): from 4 s (bands at 280 k-points) to 13 s (bands at 320 k-points) on 16 vCPUs, summing to 33 s.", "BoltzTraP2, band interpolation and Boltzmann transport (8 atoms, 5 bands, 577 irreducible k-points): 9 s on 4 vCPUs (AMD EPYC).", "Together these used 10 vCPU-minutes."]}}